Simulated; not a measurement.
{"formula": "MgCu9Sb2", "space_group": "R-3m", "property": "relaxed structure and formation energy", "method": {"name": "r²SCAN", "program": "dft", "known_error": "On alloys and other crystals with few anions or none in our tests, it missed measured formation enthalpies by 0.05 eV per atom and volumes by 1.5% on average. Its competing phases and elements may have used any of our builds. Put on one zero, their energies agreed within 0.13 meV per atom in nine of ten, but about one magnetic run in fifty ended in another state."}, "notes": ["A learned potential took the relaxation's first steps, and DFT finished it. No distortion of lower symmetry was looked for, except any that an order of spins or orbitals brings, so the crystal may be unstable against one.", "The values with spin–orbit coupling rest on a further run, with no atom moved. All the others leave it out.", "The hull is built from a list of measured and predicted phases of these elements, in the same method. Most of those were relaxed by a learned potential and then loosely by DFT, which in a few left the potential's cell as it was.", "In our tests the cohesive energies of 22 transition metals missed by 0.4 eV per atom on average, and a compound carries its elements' errors in proportion.", "The states at the Fermi level are averaged over about 0.1 eV.", "A label such as Cu1 counts that element's sites, in the structure's order.", "The formation energy is relative to hcp Mg, fcc Cu and rhombohedral Sb.", "Our list of phases has no other structure of this formula, so none was compared."], "structure": {"cell": {"a": 4.951, "c": 24.805}, "sites": [["Mg", "3a", 0, 0, 0], ["Cu", "3b", 0, 0, 0.5], ["Cu", "6c", 0, 0, 0.3325], ["Cu", "18h", 0.1669, 0.8331, 0.2523], ["Sb", "6c", 0, 0, 0.1279]], "relaxed_in": "r²SCAN", "before_relaxation": {"source": "a calculated one from the Alexandria database", "space_group": "R-3m", "cell": {"a": 5.039, "c": 24.654}, "sites": [["Mg", "3a", 0, 0, 0], ["Cu", "3b", 0, 0, 0.5], ["Cu", "6c", 0, 0, 0.3329], ["Cu", "18h", 0.1662, 0.8338, 0.2511], ["Sb", "6c", 0, 0, 0.132]]}}, "values": {"formation_energy_eV_per_atom": 0.058, "energy_above_hull_meV_per_atom": 142, "cohesive_energy_eV_per_atom": 3.43, "band_gap_eV": 0.0, "states_at_fermi_level_per_eV_per_atom": 0.25, "unenhanced_sommerfeld_coefficient_mJ_per_K2_per_mol_of_atoms": 0.59, "density_g_per_cm3": 7.95, "volume_Å3_per_atom": 14.62, "magnetic_order": "none", "formation_energy_with_spin_orbit_eV_per_atom": 0.059, "band_gap_with_spin_orbit_eV": 0.0, "states_at_fermi_level_with_spin_orbit_per_eV_per_atom": 0.25, "dimensions_of_bonding": 3, "is_polar": false, "nearest_neighbours_Å": {"Cu–Cu": 2.45, "Cu–Sb": 2.73, "Mg–Cu": 2.86}, "neighbours": {"Mg": "18 Cu (6 at 2.86 and 12 at 3.19 Å) and 2 Sb at 3.17 Å", "Cu1": "6 Cu at 2.56 Å and 6 Sb at 3.02 Å [distorted icosahedron]", "Cu2": "9 Cu (3 at 2.45, 3 at 2.48 and 3 at 2.86 Å) and 3 Mg at 2.86 Å", "Cu3": "7 Cu at 2.45 to 2.56 Å, 3 Sb (2 at 2.73 and 1 at 3.40 Å) and 2 Mg at 3.19 Å [distorted icosahedron]", "Sb": "12 Cu (6 at 2.73, 3 at 3.02 and 3 at 3.40 Å) and 1 Mg at 3.17 Å"}, "shortest_distances_of_other_pairs_Å": {"Sb–Sb": 3.44}, "lowest_mixture_of_other_formulas": [{"formula": "Cu", "share_of_atoms": 0.667}, {"formula": "MgCuSb", "space_group": "F-43m", "share_of_atoms": 0.25, "formation_energy_eV_per_atom": -0.337, "structure_is_from": "the Materials Project"}, {"formula": "Sb", "share_of_atoms": 0.083}], "energy_above_that_mixture_meV_per_atom": 142}, "notes_on_the_results": {"notes": ["No lower state came from starting with parallel spins."]}, "run_times": {"relaxation_and_ground_state": ["The learned potential PET-MAD, first guess at the structure, which DFT may not use (12 atoms): 10 s on 4 vCPUs (Intel Xeon).", "r²SCAN single point, 5 runs (12 atoms): from 20 s (64 k-points, spin-polarised) to 43 s (500 k-points) on 4 vCPUs (Intel Xeon), summing to 2.4 min.", "r²SCAN relaxation, 2 runs (12 atoms, 5 steps): 5 s (256 k-points) and 15 s (500 k-points) on 16 vCPUs.", "r²SCAN single point with band energies (12 atoms, 256 k-points, bands at 150 k-points): 20 s on 16 vCPUs (Intel Xeon).", "r²SCAN single point with density of states (12 atoms, 108 k-points, 864-point k-mesh for the density of states): 14 s on 16 vCPUs (Intel Xeon).", "r²SCAN+SOC single point with density of states (12 atoms, 108 k-points, 864-point k-mesh for the density of states): 20 s on 16 vCPUs (AMD EPYC).", "Together these used 30 vCPU-minutes."]}}